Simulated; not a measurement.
{"formula": "BaHgGeSe4", "space_group": "Ama2", "property": "relaxed structure and formation energy", "method": {"name": "r²SCAN+rVV10", "program": "dft", "known_error": "On compounds with a large volume per atom in our tests, it missed measured formation enthalpies by 0.06 eV per atom and volumes by 1.7% on average. Its competing phases and elements may have used any of our builds. Put on one zero, their energies agreed within 0.13 meV per atom in nine of ten, but about one magnetic run in fifty ended in another state."}, "notes": ["A learned potential took the relaxation's first steps, and DFT finished it. No distortion of lower symmetry was looked for, except any that an order of spins or orbitals brings, so the crystal may be unstable against one.", "The values with spin–orbit coupling rest on a further run, with no atom moved. All the others leave it out.", "The hull is built from a list of measured and predicted phases of these elements, in the same method. Most of those were relaxed by a learned potential and then loosely by DFT, which in a few left the potential's cell as it was.", "A label such as Se1 counts that element's sites, in the structure's order.", "Our list of phases has no other structure of this formula, so none was compared.", "The gap in r²SCAN+rVV10 is typically 20 to 30% too narrow, by our tests."], "values": {"formation_energy_eV_per_atom": -0.954, "energy_above_hull_meV_per_atom": 0, "cohesive_energy_eV_per_atom": 3.5, "band_gap_eV": 1.55, "gap_is_direct": true, "least_direct_gap_eV": 1.55, "density_g_per_cm3": 5.77, "volume_Å3_per_atom": 29.88, "magnetic_order": "none", "formation_energy_with_spin_orbit_eV_per_atom": -0.956, "band_gap_with_spin_orbit_eV": 1.52, "least_direct_gap_with_spin_orbit_eV": 1.52, "dimensions_of_bonding": 3, "is_polar": true, "nearest_neighbours_Å": {"Ge–Se": 2.32, "Hg–Se": 2.55, "Ba–Se": 3.32}, "neighbours": {"Ba": "8 Se at 3.32 to 3.40 Å", "Hg": "4 Se (1 at 2.55, 2 at 2.73 and 1 at 2.86 Å) [HgSe₄, with angles of 87, 96, 98 and 134°]", "Ge": "4 Se (1 at 2.32, 2 at 2.37 and 1 at 2.40 Å) [GeSe₄ tetrahedron, angles 105 to 117°]", "Se1": "1 Ge at 2.40 Å, 1 Hg at 2.55 Å (Ge–Se–Hg 103°) and 2 Ba at 3.32 Å", "Se2": "1 Ge at 2.32 Å, 1 Hg at 2.86 Å (Ge–Se–Hg 111°) and 2 Ba at 3.33 Å", "Se3": "1 Ge at 2.37 Å, 1 Hg at 2.73 Å (Ge–Se–Hg 80°) and 2 Ba at 3.39 and 3.40 Å"}, "shortest_distances_of_other_pairs_Å": {"Hg–Ge": 3.31}, "lowest_mixture_of_other_formulas": [{"formula": "Ba2GeSe4", "space_group": "P2_1/m", "share_of_atoms": 0.5, "formation_energy_eV_per_atom": -1.604, "structure_is_from": "the Materials Project"}, {"formula": "Hg2GeSe4", "space_group": "I-4", "share_of_atoms": 0.5, "formation_energy_eV_per_atom": -0.287, "structure_is_from": "the Materials Project"}], "energy_above_that_mixture_meV_per_atom": -9}, "measured": ["Measured at 153 K: a = 11.255 Å, b = 11.033 Å and c = 6.685 Å (Guo et al., Chemistry of Materials, 2019; COD 4002952). The relaxed volume is 0.8% larger. In the measured cell, the relaxed fractional coordinates put every atom within 0.03 Å of its measured place.", "The measured optical gap is 2.49 eV, at an unstated temperature, taken here to be of the form with space group Ama2 (quoted by Wang et al., Inorganic Chemistry Frontiers, 2023).", "Measured: band gap 2.49 eV (orthorhombic).", "Measured: density 5.812 g/cm³ (orthorhombic, 153 K, calculated from lattice parameters, X-ray).", "Measured: density 5.812 g/cm³ (orthorhombic, 153 K, X-ray density).", "Measured: volume 29.65 Å³/atom (153 K, diffraction)."], "structure": {"cell": {"a": 11.247, "b": 11.048, "c": 6.732}, "sites": [["Ba", "4a", 0, 0, 0], ["Hg", "4b", 0.25, 0.1703, 0.4333], ["Ge", "4b", 0.25, 0.2837, 0.9789], ["Se", "4b", 0.25, 0.0985, 0.7939], ["Se", "4b", 0.25, 0.4383, 0.745], ["Se", "8c", 0.0826, 0.2721, 0.1927]], "relaxed_in": "r²SCAN+rVV10", "before_relaxation": {"source": "a measured one from the Crystallography Open Database", "space_group": "Ama2", "cell": {"a": 11.255, "b": 11.033, "c": 6.685}, "sites": [["Ba", "4a", 0, 0, 0], ["Hg", "4b", 0.25, 0.1689, 0.4335], ["Ge", "4b", 0.25, 0.2833, 0.9802], ["Se", "4b", 0.25, 0.0993, 0.7935], ["Se", "4b", 0.25, 0.4384, 0.7462], ["Se", "8c", 0.083, 0.2706, 0.196]]}}, "notes_on_the_results": {"notes": ["Through its 8 Se, Ba shares edges with 2 Ba, 2 Hg and 2 Ge, and corners with 4 Ba, 4 Hg and 4 Ge. Through its 4 Se, Hg shares edges with 2 Ba and 1 Ge, and corners with 4 Ba and 2 Ge. Through its 4 Se, Ge shares edges with 2 Ba and 1 Hg, and corners with 4 Ba and 2 Hg.", "The formation energy is relative to bcc Ba, solid Hg, diamond Ge and trigonal Se.", "The relaxed crystal is itself among the listed phases, and the Materials Project or the COD lists a sample in its space group.", "No moments survive from a start with parallel spins.", "The band gap is direct, at the zone-boundary point k = (0, 1, 0). Here k is in the reciprocal axes of the conventional cell."]}, "run_times": {"relaxation_and_ground_state": ["r²SCAN+rVV10 single point, 2 runs (14 atoms): 19 s (18 k-points) and 36 s (24 k-points, spin-polarised) on 4 vCPUs (AMD EPYC).", "r²SCAN+rVV10 single point (14 atoms, 108 k-points): 19 s on 16 vCPUs (AMD EPYC).", "r²SCAN+rVV10 relaxation (14 atoms, 24 k-points, 7 steps): 18 s on 16 vCPUs (AMD EPYC).", "r²SCAN+rVV10 single point with band energies (14 atoms, 24 k-points, bands at 44 k-points): 22 s on 16 vCPUs (AMD EPYC).", "r²SCAN+rVV10 single point with band energies (14 atoms, 24 k-points, bands at 9 k-points): 30 s on 4 vCPUs (AMD EPYC).", "r²SCAN+rVV10+SOC single point with band energies (14 atoms, 18 k-points, bands at 9 k-points): 32 s on 16 vCPUs (AMD EPYC).", "Together these used 30 vCPU-minutes."]}}